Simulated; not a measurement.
{"formula": "CuInHfS4", "space_group": "Imma", "property": "Seebeck coefficient against doping and temperature", "of": {"carriers": "electrons"}, "method": {"name": "Boltzmann equation at a constant relaxation time, on HSE06's bands with spin–orbit coupling, as our own script fitted them to its levels and r²SCAN's", "program": "The DFT code and BoltzTraP2 26.3.1", "known_error": "In our tests on 16 doped crystals with gaps under 1 eV in r²SCAN, it missed 66 measured coefficients by 20 μV/K in the median, and nine in ten by under 70."}, "notes": ["BoltzTraP2 interpolated the bands from 255 k-points that symmetry leaves distinct, and misses further points near the edges by about 2 meV.", "Each mass is that of one parabolic band with as many electrons and the same conductivity or Seebeck coefficient.", "The values without an axis are for grains of all orientations side by side.", "While one sign of carrier conducts, the coefficient depends on how the relaxation time changes with energy, and not on its length. The second set of values has scattering in proportion to the density of states, which in doped crystals missed measurements by more, nearly always falling short, and sometimes had the wrong sign.", "Doping only moves the Fermi level in the static crystal's bands, which is crude at 10²¹ per cm³. Phonon drag and polarons are left out, and whether the crystal can be so doped or so heated isn't calculated.", "The remaining notes are on the crystal's structure and ground state.", "r²SCAN puts Cu's and Ag's filled d levels too high, so such a compound's gap is typically 0.6 to 1.1 eV too narrow, and can close."], "caution": "Some of these results are doubtful; see the notes after them.", "structure": {"cell": {"a": 7.321, "b": 7.398, "c": 10.643}, "sites": [["Cu", "4e", 0, 0.25, 0.6203], ["In", "4a", 0, 0, 0], ["Hf", "4c", 0.25, 0.25, 0.25], ["S", "8h", 0, 0.0093, 0.2546], ["S", "8i", 0.2469, 0.25, 0.0085]], "relaxed_in": "r²SCAN", "starting_structure": "a calculated one from the Alexandria database"}, "values": {"net_doping_per_cm3": [1e+18, 1e+19, 1e+20, 1e+21], "seebeck_coefficient_microvolt_per_K": {"300 K": [-375, -188, -62, -26], "600 K": [-476, -282, -125, -54], "900 K": [-546, -352, -180, -78]}, "seebeck_coefficient_with_scattering_by_density_of_states_microvolt_per_K": {"300 K": [-319, -138, -24, -2], "600 K": [-408, -216, -57, -7], "900 K": [-464, -269, -94, -12]}, "seebeck_coefficient_by_axis_microvolt_per_K": {"a": {"300 K": [-378, -191, -67, -32], "600 K": [-484, -291, -138, -64], "900 K": [-564, -370, -201, -92]}, "b": {"300 K": [-375, -188, -61, -15], "600 K": [-473, -279, -119, -33], "900 K": [-537, -343, -168, -50]}, "c": {"300 K": [-373, -186, -57, -32], "600 K": [-467, -272, -108, -64], "900 K": [-528, -334, -159, -92]}}, "conductivity_over_relaxation_time_1e18_per_ohm_m_s": {"300 K": [0.068, 0.67, 5.4, 34], "600 K": [0.06, 0.59, 5.1, 33], "900 K": [0.053, 0.52, 4.7, 32]}, "conductivity_over_relaxation_time_by_axis_1e18_per_ohm_m_s": {"a": {"300 K": [0.074, 0.72, 6.2, 55], "600 K": [0.067, 0.66, 6.1, 54], "900 K": [0.063, 0.62, 5.9, 52]}, "b": {"300 K": [0.089, 0.86, 6.9, 36], "600 K": [0.077, 0.76, 6.4, 34], "900 K": [0.066, 0.65, 5.7, 31]}, "c": {"300 K": [0.043, 0.41, 3.2, 12], "600 K": [0.036, 0.35, 2.9, 13], "900 K": [0.03, 0.29, 2.5, 13]}}, "undoped_seebeck_coefficient_microvolt_per_K": {"900 K": -273}, "undoped_seebeck_coefficient_with_scattering_by_density_of_states_microvolt_per_K": {"900 K": -692}, "undoped_seebeck_coefficient_by_axis_microvolt_per_K": {"a": {"900 K": -292}, "b": {"900 K": -347}, "c": {"900 K": -101}}, "undoped_conductivity_over_relaxation_time_1e18_per_ohm_m_s": {"900 K": 0.0026}, "undoped_conductivity_over_relaxation_time_by_axis_1e18_per_ohm_m_s": {"a": {"900 K": 0.003}, "b": {"900 K": 0.0031}, "c": {"900 K": 0.0017}}, "undoped_carriers_of_each_sign_per_cm3": {"900 K": 3.4e+16}, "fermi_level_above_the_conduction_band_bottom_eV": {"300 K": [-0.05, 0.02, 0.17, 0.49], "600 K": [-0.16, -0.03, 0.15, 0.48], "900 K": [-0.29, -0.11, 0.11, 0.46]}, "conductivity_mass_in_electron_masses": {"300 K": [0.41, 0.42, 0.52, 0.82], "600 K": [0.47, 0.48, 0.55, 0.84], "900 K": [0.53, 0.54, 0.6, 0.88]}, "seebeck_mass_in_electron_masses": {"300 K": [0.4, 0.4, 0.46, 0.88], "600 K": [0.44, 0.44, 0.51, 0.9], "900 K": [0.5, 0.51, 0.58, 0.91]}, "highest_power_factor_over_relaxation_time_1e10_W_per_m_K2_s": {"300 K": 3.2, "600 K": 10, "900 K": 20}, "doping_at_that_power_factor_per_cm3": {"300 K": 5e+20, "600 K": 5e+20, "900 K": 6e+20}, "seebeck_coefficient_at_that_power_factor_microvolt_per_K": {"300 K": -41, "600 K": -71, "900 K": -96}, "with_a_coefficient_of_at_least_100_microvolt_per_K": {"highest_power_factor_over_relaxation_time_1e10_W_per_m_K2_s": {"300 K": 2.5, "600 K": 8.5, "900 K": 20}, "doping_at_that_power_factor_per_cm3": {"300 K": 2e+19, "600 K": 2e+20, "900 K": 5e+20}, "seebeck_coefficient_at_that_power_factor_microvolt_per_K": {"300 K": -135, "600 K": -101, "900 K": -102}}, "gap_of_these_bands_eV": 1.29}, "ground_state": {"method": "r²SCAN", "program": "dft", "energy_above_hull_meV_per_atom": 26, "magnetic_order": "none"}, "notes_on_the_results": {"notes": ["The bands are r²SCAN's, corrected by a fit to HSE06's own levels at 48 k-points. Near the edges the fit misses a point that is left out of it by about 10 meV, on average.", "The bands have a gap of 1.29 eV, against a gap of 0.54 eV in r²SCAN with spin–orbit coupling.", "Within 0.3 eV of their bottom, the conduction bands have minima at Γ (one valley). Near the valence band's top the fit misses one of HSE06's own levels by 29 meV.", "The undoped values hang on the gap, and the coefficient above all on the assumption that electrons and holes have the same relaxation time. At 900 K they hold only for a perfect crystal, since a real one's defects can outnumber so few carriers. At 300 and 600 K the gap is too wide for the sums to give them.", "The highest power factor is sought among the dopings of 10¹⁷ to 10²¹ per cm³ that give the coefficient the carriers' own sign, and leave the Fermi level within 0.5 eV of the gap. At 300, 600 and 900 K its coefficient is under 100 μV/K in size, so the carriers' own conduction of heat would leave a poor thermoelectric."]}, "run_times": {"this_property": ["r²SCAN+SOC single point with band energies, 7 runs (14 atoms, 72 k-points): from 8 s (bands at 6 k-points) to 44 s (bands at 50 k-points) on 16 vCPUs, summing to 2.6 min.", "Gaussian-process model of a hybrid's correction to the bands, 4 runs: 1 s each on 4 vCPUs (AMD EPYC), summing to 4 s.", "HSE06+SOC single point with band energies, 4 runs (14 atoms, 16 k-points, light settings): from 97 s to 2.9 min (both of those: bands at 12 k-points) on 32 vCPUs (Intel Xeon), summing to 8.4 min.", "BoltzTraP2, band interpolation and Boltzmann transport (14 atoms, 10 bands, 255 irreducible k-points): 3 s on 4 vCPUs (AMD EPYC).", "BoltzTraP2, band interpolation and search for valleys (14 atoms, 10 bands, 255 irreducible k-points): 2 s on 4 vCPUs (AMD EPYC).", "Together these used 5.2 vCPU-hours."]}}